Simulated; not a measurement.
{"formula": "Cr4AlC2P", "space_group": "P-6m2", "property": "altermagnetism and spin splitting", "method": {"name": "r²SCAN", "program": "dft", "known_error": "Its classing of a given order agreed with a second analysis for all 137 antiferromagnets in our tests, so it is as sure as the calculated order and structure."}, "notes": ["The remaining notes are on the crystal's structure and ground state.", "r²SCAN puts the magnetic metals Cr, Fe and Co too low in energy beside many of their compounds, so one that has been made can seem unstable, most of all where that element is among its competing phases.", "r²SCAN can give a metal moments that are too large, or that the real one lacks, and can choose the wrong order."], "caution": "The crystal's structure or ground state is in some doubt; see the notes after the results.", "structure": {"cell": {"a": 2.934, "c": 11.969}, "sites": [["Cr", "2g", 0, 0, 0.3593], ["Cr", "2h", "1/3", "2/3", 0.1754], ["Al", "1a", 0, 0, 0], ["C", "2i", "2/3", "1/3", 0.2626], ["P", "1d", "1/3", "2/3", 0.5]], "relaxed_in": "r²SCAN", "starting_structure": "a calculated one from the Open Quantum Materials Database"}, "values": {"is_altermagnet": false, "largest_spin_moment_within_a_sphere_μB": 1.65, "best_other_order_less_best_altermagnet_meV_per_magnetic_atom": -153}, "ground_state": {"method": "r²SCAN", "program": "dft", "energy_above_hull_meV_per_atom": 61, "magnetic_order": "antiferromagnetic"}, "notes_on_the_results": {"notes": ["In the calculated order, spins are opposed in 1/3 of the Cr1–Cr2 pairs at 2.78 Å and in 2/3 of the Cr1–Cr1 pairs at 2.93 Å. An element's sites are numbered as they come in the structure. The real crystal's pattern can be another.", "It isn't an altermagnet, since a translation takes one spin's atoms to the other's, which makes the two spins' bands the same at every k-point. Of the orders that were searched, the best altermagnet lies 153 meV per Cr higher. That compares the best order of each sort on the structure and k-points of the search's rougher runs, and so leaves out what each gains by relaxing.", "The remaining notes are on the crystal's structure and ground state.", "In its magnetic order, a distortion strains the crystal by up to 0.5% and shifts atoms by up to 0.03 Å, which is averaged out in the structure that is given."]}}